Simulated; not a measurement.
{"formula": "Zn2Fe3VO8", "space_group": "C2/m", "property": "band gap", "method": {"name": "HSE06, without phonons or spin–orbit coupling", "program": "dft", "known_error": "In our tests on 44 magnetic insulators of 3d metals, HSE06 missed the measured gap, mostly an edge of absorption, by 0.7 eV on average, and was usually too wide."}, "notes": ["Whether the gap is direct is judged in the zone of the magnetic cell, which is twice as large as the crystal's primitive cell and folds its bands.", "HSE06 can hold up moments and open a false gap in a compound that is really a metal, as many with one d electron or a mixed valence are.", "The remaining notes are on the crystal's structure and ground state.", "r²SCAN+U can choose the wrong magnetic order, or give one to a crystal that really has none.", "With a U, an order of the d orbitals can distort a crystal far more than it really does."], "caution": "The crystal's structure or ground state is in some doubt; see the notes after the results.", "values": {"band_gap_eV": 1.78, "gap_type": "indirect", "least_direct_gap_eV": 2.01, "sizes_of_the_largest_moments_within_atomic_spheres_μB": {"Fe": 4.04, "V": 1.51, "O": 0.29}}, "structure": {"cell": {"a": 10.323, "b": 5.95, "c": 5.955, "beta": 124.81}, "sites": [["Zn", "4i", 0.3736, 0, 0.1227], ["Fe", "2a", 0, 0, 0], ["Fe", "4f", 0.25, 0.25, 0.5], ["V", "2c", 0, 0, 0.5], ["O", "4i", 0.238, 0, 0.2571], ["O", "4i", 0.2421, 0, 0.7215], ["O", "8j", 0.0087, 0.2288, 0.2628]], "relaxed_in": "r²SCAN+U (U = 2.5 eV on Fe and 1 eV on V)", "starting_structure": "a guess, made by putting other elements into another crystal's structure, and relaxing or resizing it with learned potentials"}, "ground_state": {"method": "r²SCAN+U", "program": "dft", "energy_above_hull_meV_per_atom": 0, "band_gap_eV": 0.81, "magnetic_order": "antiferromagnetic", "kind_of_order_is_decided_in_this_method": false}, "notes_on_the_results": {"notes": ["The remaining notes are on the crystal's structure and ground state.", "The crystal's structure is within 0.1 Å of space group R-3m.", "The crystal's relaxation began in space group R-3m with 14 atoms in the primitive cell, and didn't keep that symmetry.", "The magnetic order is undecided, since the lowest states are too close to rank with confidence.", "The gap depends on the order: in r²SCAN+U and on the same k-points, another state, with a net moment of 13.0 μB per formula unit, has a gap that is 0.40 eV narrower."]}, "run_times": {"this_property": ["HSE06 single point with band energies (28 atoms, 24 k-points, bands at 3 k-points, spin-polarised): 2.0 min on 16 vCPUs (AMD EPYC)."]}}